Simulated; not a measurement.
{"formula": "Mn2Pt9Sn", "space_group": "P4/mmm", "property": "Bader charges", "method": {"name": "r²SCAN, with Bader's analysis of the density", "program": "our DFT code", "known_error": "In our tests on over 100 crystals, our DFT code's and VASP's mean charges of an element differed by 0.01 e in the median, and by about 0.3 e at most, in perchlorates, where our DFT code's match a calculation with all the electrons."}, "notes": ["Sites are numbered by element in the order of the structure's list, and are given only where an element's atoms differ by 0.05 e or more.", "A Bader charge is not an oxidation state: in a salt it's usually smaller, and in an alloy it also counts how the atoms share the space.", "Our own script averages the atoms' charges, and gives any maximum of the density on a bond between two like atoms of a non-metal or metalloid to those atoms.", "Electrons between the atoms, as in an electride, count as an atom's unless the density has a maximum there.", "The values leave out spin–orbit coupling.", "The remaining notes are on the crystal's structure and ground state.", "r²SCAN can give a metal moments that are too large, or that the real one lacks, and can choose the wrong order."], "structure": {"cell": {"a": 3.951, "c": 11.849}, "sites": [["Mn", "2g", 0, 0, 0.3376], ["Pt", "1c", 0.5, 0.5, 0], ["Pt", "2e", 0, 0.5, 0.5], ["Pt", "2h", 0.5, 0.5, 0.3363], ["Pt", "4i", 0, 0.5, 0.1739], ["Sn", "1a", 0, 0, 0]], "relaxed_in": "r²SCAN", "starting_structure": "a calculated one from the Alexandria database"}, "values": {"mean_charges_e": {"Mn": 1.13, "Pt": -0.39, "Sn": 1.24}, "charges_of_unlike_sites_e": {"Pt1": -0.48, "Pt2": -0.39, "Pt3": -0.34, "Pt4": -0.39}, "mean_basin_volumes_Å3": {"Mn": 9.6, "Pt": 16.9, "Sn": 13.3}}, "ground_state": {"method": "r²SCAN", "program": "our DFT code", "energy_above_hull_meV_per_atom": 10, "magnetic_order": "ferromagnetic"}, "run_times": {"this_property": ["Our DFT code, r²SCAN single point with Bader charges (12 atoms, 648 k-points, spin-polarised): 37 s on 16 vCPUs (AMD EPYC)."]}}